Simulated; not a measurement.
{"formula": "Sr2Ru3O10", "space_group": "P-1", "property": "altermagnetism and spin splitting", "method": {"name": "r²SCAN", "program": "dft", "known_error": "Its classing of a given order agreed with a second analysis for all 137 antiferromagnets in our tests, so it is as sure as the calculated order and structure."}, "notes": ["The remaining notes are on the crystal's structure and ground state.", "r²SCAN can choose the wrong magnetic order, or give one to a crystal that really has none."], "caution": "The crystal's structure or ground state is in some doubt; see the notes after the results.", "values": {"is_altermagnet": false, "largest_spin_moment_within_a_sphere_μB": 1.45}, "structure": {"cell": {"a": 5.873, "b": 6.193, "c": 6.404, "alpha": 75.56, "beta": 89.77, "gamma": 62.87}, "sites": [["Sr", "2i", 0.3208, 0.3408, 0.8522], ["Ru", "1a", 0, 0, 0], ["Ru", "2i", 0.2526, 0.9964, 0.5002], ["O", "2i", 0.1112, 0.7607, 0.5566], ["O", "2i", 0.1434, 0.6638, 0.0792], ["O", "2i", 0.259, 0.9994, 0.1972], ["O", "2i", 0.2714, 0.974, 0.8086], ["O", "2i", 0.3807, 0.2419, 0.4621]], "relaxed_in": "r²SCAN", "starting_structure": "a calculated one from the Materials Project"}, "ground_state": {"method": "r²SCAN", "program": "dft", "energy_above_hull_meV_per_atom": 80, "magnetic_order": "antiferromagnetic"}, "notes_on_the_results": {"notes": ["In the calculated order, spins are parallel out to 2.93 Å, and opposed in all of the Ru2–Ru2 pairs at 2.95 Å. An element's sites are numbered as they come in the structure. The real crystal's pattern can be another.", "It isn't an altermagnet, since a translation takes one spin's atoms to the other's, which makes the two spins' bands the same at every k-point. None of the orders that were searched is one.", "The remaining notes are on the crystal's structure and ground state.", "The crystal's relaxation began in space group C2/m with 15 atoms in the primitive cell, and didn't keep that symmetry.", "Without a U, the gap in r²SCAN of a compound with moments on an open d shell can be several times too narrow.", "The ground state leaves out spin–orbit coupling, which is strong on Ru, and can change or remove the moments, and with them the order and any gap."]}}